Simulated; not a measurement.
{"formula": "SiP", "space_group": "R-3m", "property": "spin–orbit splittings at the band edges", "method": {"name": "r²SCAN with spin–orbit coupling", "program": "dft", "known_error": "In our tests on 11 semiconductors with no atom heavier than tellurium, r²SCAN's split-off energies were typically 5% under the measured ones (in Carrier and Wei, arXiv:cond-mat/0403409), while its gaps are usually too narrow, and its spin splittings have had only one test against measurement (Sakano et al., arXiv:1205.3005)."}, "notes": ["The bands, and so the gap, were made self-consistent with spin–orbit coupling, with no atom moved.", "The crystal has an inversion, which with time reversal keeps every level twofold, so no band's spins are split.", "Coordinates of k are in the reciprocal axes of the conventional cell."], "caution": "The crystal's structure or ground state is in some doubt; see the notes after the results.", "values": {"r²SCAN_gap_without_the_coupling_eV": 0.72, "r²SCAN_gap_with_the_coupling_eV": 0.72, "valence_top_at": "zone-boundary point k = (0, 0, 1.5)", "conduction_bottom_at": "near k = (0, 0.46, 0.89)", "valence_spin_splitting_meV": 0, "valence_spin_splitting_coefficient_α_eV_Å": 0, "conduction_spin_splitting_meV": 0, "conduction_spin_splitting_coefficient_α_eV_Å": 0}, "measured": ["Measured on SiP (Cmc21): band gap 1.71 eV."], "structure": {"cell": {"a": 3.527, "c": 22.805}, "sites": [["Si", "6c", 0, 0, 0.0512], ["P", "6c", 0, 0, 0.2388]], "relaxed_in": "r²SCAN+rVV10", "starting_structure": "a calculated one from the Alexandria database"}, "ground_state": {"method": "r²SCAN+rVV10", "program": "dft", "energy_above_hull_meV_per_atom": 0, "magnetic_order": "none"}, "notes_on_the_results": {"notes": ["Without the coupling, neither edge is a threefold level that lies clear of the other bands, so no split-off energy is given.", "The remaining notes are on the crystal's structure and ground state.", "At its size, the gap in r²SCAN+rVV10 is typically 20 to 40% too narrow, by our tests, and can be under half the real one."]}, "run_times": {"this_property": ["r²SCAN single point, 2 runs (4 atoms): 6 s (578 k-points) and 8 s (121 k-points) on 4 vCPUs (AMD EPYC).", "r²SCAN single point with band energies, 3 runs (4 atoms, 338 k-points): from 6 s (bands at 31 k-points) to 7 s (bands at 157 k-points) on 4 vCPUs (AMD EPYC), summing to 19 s.", "r²SCAN+SOC single point with band energies (4 atoms, 242 k-points, with a search for the band edges over many further k-points): 10 s on 16 vCPUs (AMD EPYC).", "Together these used 4.9 vCPU-minutes."]}}